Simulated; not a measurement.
{"formula": "BaCaMgAsP", "space_group": "Cmc2_1", "property": "doping limits", "method": {"name": "r²SCAN+rVV10 supercells of the charged native defects, at one k-point, corrected for their size, and set against HSE06's band edges", "program": "VASP 6.6.1, with our DFT code for the band edges and the permittivity, and pydefect 0.10.1 for the correction", "known_error": "Where two crystals' limits differed by 0.75 eV or more, the one with the lower value had reached the higher measured carrier density in 26 of 26 p-type pairs, mostly against three oxides, and 36 of 47 n-type ones, and in wide gaps the limits can be too hopeful by 0.7 eV or more."}, "notes": ["A limit is the Fermi level at which the first of these native defects costs nothing, and says nothing of whether a dopant dissolves or is shallow."], "caution": "The crystal's structure or ground state is in some doubt; see the notes after the results.", "values": {"host_band_gap_eV": 1.31, "p_type_limit_above_valence_band_eV": -0.28, "n_type_limit_below_conduction_band_eV": -0.66, "growth_for_these_limits": "the best for each doping"}, "structure": {"cell": {"a": 4.394, "b": 17.381, "c": 7.118}, "sites": [["Ba", "4a", 0, 0.2018, 0], ["Ca", "4a", 0, 0.0287, 0.309], ["Mg", "4a", 0, 0.4066, 0.1412], ["As", "4a", 0, 0.4443, 0.5171], ["P", "4a", 0, 0.1613, 0.5511]], "relaxed_in": "r²SCAN+rVV10", "starting_structure": "a calculated one from the Open Quantum Materials Database"}, "ground_state": {"method": "r²SCAN+rVV10", "program": "our DFT code", "energy_above_hull_meV_per_atom": 4, "magnetic_order": "none"}, "notes_on_the_results": {"notes": ["The limits are from vacancies of Ba, Ca, Mg, As and P; interstitial Ba, Ca, Mg, As and P; the antisites P on Ba, P on Ca, P on Mg, As on Ba, As on Ca, As on Mg, Ba on P, Ba on As, Ca on P, Ca on As, Mg on P and Mg on As. Net charges are in brackets, with any spin. With its electrons paired, each is taken at its usual charges, or, if it has none, at growing charges of both signs, up to one that is too great for it, and beyond 4 only as far as its ions' full charges lead. Unpaired electrons are tried where one of those states has a level for them. A listed state needn't be the defect's stable one anywhere in the gap, and at a high charge may include carriers that the host traps beside it. The supercell has 50 atoms, and its images lie 11.3 Å apart. There, at one mean-value k-point, away from Γ, VASP relaxed 229 defect structures with PBEsol, and then, with r²SCAN+rVV10, each defect's best at each charge that it held. A relaxation stops, often at its first step in the second functional, once it is predicted to gain under 4 meV more in the first or 8 meV in the second, and that gain is counted. One that runs out of steps may have up to 50 meV left. The size correction (after Kumagai and Oba) uses a static permittivity of 14.7 to 17.4 by axis.", "Aligned by the mean electrostatic potential, HSE06's valence-band top lies 0.21 eV below r²SCAN+rVV10's, and its conduction-band bottom 0.11 eV above r²SCAN+rVV10's, whose gap is 1.00 eV with the supercell's settings. The chemical potentials are bounded by the crystal's competing phases, calculated in our DFT code with r²SCAN+rVV10 at 0 K. Any lower form of its own formula is ignored. These energies put the crystal 4 meV per atom above its competing phases of other formulas, which is within the functional's error, so it is taken as level with them, which narrows the chemical potentials' range or fixes them.", "p-type limit: −0.28 eV, counted from the valence-band top into the gap, and so inside the band. Only with the Fermi level there would interstitial Mg (2+) cost nothing. By HSE06's edges that is too near the edge to tell whether p-type doping is hindered. This is with chemical potentials, counted from the elements at 0 K, of −1.83 eV for Ba, −1.87 eV for Ca, −1.28 eV for Mg, −0.81 eV for As and −0.71 eV for P, in equilibrium with solid BaCaMgAs₂ from OQMD, solid BaCaMgP₂ from OQMD, solid Ba₅As₄ (structure by analogy), solid Ba₃P₄ from the Materials Project and solid CaP from the Materials Project. The limit depends on how stable solid BaCaMgAs₂, solid BaCaMgP₂ and solid Ba₅As₄ really are, for which only a predicted structure was used.", "In that growth, with the Fermi level at the valence-band top, the formation energies, in the order in which the donors would pin it, are 0.56 eV for interstitial Mg (2+), 0.72 eV for interstitial Ca (2+), 1.16 eV for P on Mg (3+), 1.45 eV for As on Mg (3+), 1.72 eV for the As vacancy (3+), 1.29 eV for As on Mg (2+, spin 1/2), 1.37 eV for P on Mg (2+, spin 1/2), 2.10 eV for interstitial As (3+), 1.55 eV for the As vacancy (2+, spin 1/2), 4.26 eV for Ba on As (5+), 1.74 eV for interstitial Ba (2+), 1.75 eV for interstitial As (2+, spin 1/2), 2.66 eV for the P vacancy (3+), 3.58 eV for Ca on As (4+, spin 1/2), 2.68 eV for interstitial P (3+), 3.59 eV for Mg on As (4+, spin 1/2), 1.83 eV for the P vacancy (2+, spin 1/2), 4.83 eV for Ca on As (5+), 3.87 eV for Ba on As (4+, spin 1/2), 4.21 eV for Ba on P (4+, spin 1/2), 5.35 eV for Ba on P (5+), 3.41 eV for Ca on As (3+), 3.85 eV for Ba on As (3+), 3.89 eV for Mg on As (3+), 2.62 eV for interstitial P (2+, spin 1/2), 1.37 eV for As on Mg (+), 1.38 eV for interstitial P (+), 4.16 eV for Ba on P (3+), 4.37 eV for Mg on P (3+), 4.49 eV for Ca on P (3+), 1.54 eV for interstitial As (+), 1.64 eV for P on Mg (+), 1.95 eV for As on Ca (+), 4.04 eV for Mg on As (2+, spin 1/2), 2.03 eV for the As vacancy (+), 2.05 eV for the P vacancy (+), 4.25 eV for Ca on P (2+, spin 1/2), 4.41 eV for Ca on As (2+, spin 1/2), 4.43 eV for Mg on P (2+, spin 1/2), 2.23 eV for P on Ca (+), 4.51 eV for Ba on As (2+, spin 1/2), 4.89 eV for Ba on P (2+, spin 1/2), 2.61 eV for As on Ba (+), 2.80 eV for P on Ba (+), 2.95 eV for interstitial Ba (+, spin 1/2), 4.66 eV for Mg on As (+, spin 1), 4.83 eV for Mg on P (+, spin 1), 5.35 eV for Ca on P (+, spin 1), 5.52 eV for Ba on As (+, spin 1), 5.79 eV for Ca on As (+) and 5.94 eV for Ba on P (+, spin 1). Where a defect costs more at a greater charge, by these energies it never takes that charge with the Fermi level in the gap. For Ca on P (5+) there is only a rough estimate from PBEsol, by which it would pin the Fermi level later. Interstitial Mg (2+) has 3 P at 2.64 to 2.98 Å, 1 As at 2.67 Å, 1 Mg at 2.99 Å and 1 Ba at 3.20 Å.", "n-type limit: −0.66 eV, counted from the conduction-band bottom into the gap, and so inside the band. Only with the Fermi level there would the Mg vacancy (2−) cost nothing. This is with chemical potentials, counted from the elements at 0 K, of −0.66 eV for Ba, −0.48 eV for Ca, 0.00 eV for Mg, −2.73 eV for As and −2.62 eV for P, in equilibrium with elemental Mg, solid BaCaMgAs₂ from OQMD, solid BaCaMgP₂ from OQMD, solid BaCa₂As₂ (structure by analogy) and solid Ba₂Mg₁₇ from the Materials Project.", "In that growth, with the Fermi level at the conduction-band bottom, the formation energies, in the order in which the acceptors would pin it, are 1.32 eV for the Mg vacancy (2−), 1.83 eV for the Ca vacancy (2−), 1.88 eV for the Ba vacancy (2−), 3.68 eV for Mg on As (3−), 2.71 eV for Mg on P (2−, spin 1/2), 7.03 eV for As on Ba (5−), 7.11 eV for P on Ba (5−), 2.85 eV for Mg on As (2−, spin 1/2), 4.80 eV for P on Ba (3−), 4.92 eV for As on Ba (3−), 5.65 eV for P on Ca (3−), 5.79 eV for As on Ca (3−), 5.80 eV for Ba on P (3−), 2.31 eV for Mg on P (−, spin 1), 2.36 eV for Mg on As (−, spin 1), 5.01 eV for Ba on P (2−, spin 1/2), 5.14 eV for As on Ba (2−, spin 1/2), 2.59 eV for interstitial P (−), 5.18 eV for Ca on P (2−, spin 1/2), 5.39 eV for P on Ba (2−, spin 1/2), 2.91 eV for interstitial As (−), 5.82 eV for P on Ca (2−, spin 1/2), 5.89 eV for As on Ca (2−, spin 1/2), 4.45 eV for Ca on P (−, spin 1), 4.47 eV for Ba on As (−), 4.60 eV for Ba on P (−, spin 1), 5.69 eV for As on Ba (−), 5.75 eV for P on Ca (−), 5.80 eV for As on Ca (−) and 5.85 eV for P on Ba (−). Where a defect costs more at a greater charge, by these energies it never takes that charge with the Fermi level in the gap. Around the Mg vacancy (2−), its 2 nearest P (at first 2.57 Å away) move about 0.2 Å outwards, and its 2 nearest As (at first 2.75 Å away) move about 0.2 Å outwards.", "P on Ba (3+), P on Ba (2+), P on Ca (3+), P on Ca (2+), As on Ba (3+), As on Ba (2+), As on Ca (3+), As on Ca (2+), Mg on P (5+), Mg on P (4+) and Mg on As (5+) are left out, since each doesn't hold that charge here, and takes electrons from the valence band or from distant atoms. The P vacancy (3−), the P vacancy (−), the P vacancy (2−), the As vacancy (3−), the As vacancy (−), the As vacancy (2−), interstitial P (3−), interstitial P (2−), interstitial As (3−), interstitial As (2−), P on Ba (4−), P on Ca (5−), P on Ca (4−), As on Ba (4−), As on Ca (5−), As on Ca (4−), Ba on As (3−), Ba on As (2−), Ca on P (3−), Ca on As (−) and Mg on P (3−) are left out, since each doesn't hold that charge here, and gives electrons to the conduction band or to distant atoms. Whether a defect holds a charge was tested only in PBEsol or r²SCAN, so a state that is left out might be held with the Fermi level between r²SCAN's band edge and HSE06's. Both limits lie beyond r²SCAN's own band edges, so such a state could pin the Fermi level sooner. A hole or an electron in a wide orbital that is made of a band's own states is taken to move with that band's edge from r²SCAN to HSE06. The formation energies above include that change, which is 0.42 eV for the P vacancy (3+), 0.11 eV for interstitial Ba (+, spin 1/2), 0.11 eV for Ba on P (+, spin 1), 0.42 eV for Ba on P (5+), 0.11 eV for Ca on P (+, spin 1), 0.21 eV for Ca on As (+), 0.42 eV for Ca on As (5+), 0.11 eV for Ca on As (2+, spin 1/2), 0.21 eV for P on Ba (5−), 0.21 eV for P on Ba (2−, spin 1/2), 0.21 eV for As on Ba (5−), 0.32 eV for Ba on P (−, spin 1), 0.21 eV for Ba on P (3−), 0.21 eV for Ba on P (2−, spin 1/2), 0.43 eV for Ba on As (−), 0.11 eV for Ca on P (−, spin 1), 0.21 eV for Ca on P (2−, spin 1/2), 0.21 eV for Mg on As (3−) and 0.11 eV for Mg on As (2−, spin 1/2).", "The remaining notes are on the crystal's structure and ground state.", "At its size, the gap in r²SCAN+rVV10 is typically 20 to 40% too narrow, by our tests, and can be under half the real one."]}, "run_times": {"this_property": ["Our DFT code, r²SCAN single point, 2 runs (10 atoms): 15 s (40 k-points) and 27 s (162 k-points) on 4 vCPUs (AMD EPYC).", "Our DFT code, r²SCAN single point with band energies, 2 runs (10 atoms, 40 k-points): 12 s (bands at 8 k-points) and 29 s (bands at 63 k-points) on 4 vCPUs (AMD EPYC).", "Our DFT code, HSE06 single point with band energies (10 atoms, 48 k-points, bands at 2 k-points): 2.2 min on 16 vCPUs (Intel Xeon).", "Our DFT code, r²SCAN single point with band energies (10 atoms, 80 k-points, bands at 4 k-points): 15 s on 4 vCPUs (Intel Xeon).", "Our DFT code, r²SCAN DFPT Γ-point phonons, permittivity and Born charges with their ground state (10 atoms, 120 k-points, further k-points of its own for the field's response): 2.9 min on 16 vCPUs (Intel Xeon).", "pydefect, finite-size charge corrections, 319 runs: 1 to 4 s each on 4 vCPUs, summing to 12 min.", "Its runs, timed or not, include those on the perfect crystal, and any on an element, but not those behind its hull of competing phases."]}}